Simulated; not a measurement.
{"formula": "HfIrPtZn", "space_group": "I-4m2", "property": "relaxed structure and formation energy", "method": {"name": "r²SCAN", "program": "our DFT code", "known_error": "On alloys and other crystals with few anions or none in our tests, it missed measured formation enthalpies by 0.05 eV per atom and volumes by 1.5% on average. Its competing phases and elements may have used one too. Put on one zero, their energies agreed within 0.13 meV per atom in nine of ten, but about one magnetic run in fifty ended in another state."}, "notes": ["A learned potential took the relaxation's first steps, and DFT finished it. No distortion of lower symmetry was looked for, except any that an order of spins or orbitals brings, so the crystal may be unstable against one.", "The values with spin–orbit coupling rest on a further run, with no atom moved. All the others leave it out. In our tests on six compounds, our DFT code and VASP differed by 0.01 eV per atom on average in the coupling's effect on the formation energy.", "The hull is built from a list of measured and predicted phases of these elements, in the same method. Most of those were relaxed by a learned potential and then loosely by DFT, which in a few left the potential's cell as it was.", "In our tests the cohesive energies of 22 transition metals missed by 0.4 eV per atom on average, and a compound carries its elements' errors in proportion.", "The states at the Fermi level are averaged over about 0.1 eV.", "The formation energy is relative to hcp Hf, fcc Ir, fcc Pt and hcp Zn.", "Our list of phases has no other structure of this formula, so none was compared."], "values": {"formation_energy_eV_per_atom": -0.902, "energy_above_hull_meV_per_atom": 0, "cohesive_energy_eV_per_atom": 6.06, "band_gap_eV": 0.0, "states_at_fermi_level_per_eV_per_atom": 0.26, "unenhanced_sommerfeld_coefficient_mJ_per_K2_per_mol_of_atoms": 0.62, "density_g_per_cm3": 16.73, "volume_Å3_per_atom": 15.67, "magnetic_order": "none", "formation_energy_with_spin_orbit_eV_per_atom": -0.887, "band_gap_with_spin_orbit_eV": 0.0, "states_at_fermi_level_with_spin_orbit_per_eV_per_atom": 0.27, "dimensions_of_bonding": 3, "is_polar": false, "nearest_neighbours_Å": {"Hf–Ir": 2.76, "Hf–Pt": 2.76, "Ir–Zn": 2.76}, "neighbours": {"Hf": "4 Ir at 2.76 Å, 4 Pt at 2.76 Å and 4 Zn at 2.93 Å [cuboctahedron]", "Ir": "4 Hf at 2.76 Å, 4 Zn at 2.76 Å and 4 Pt at 2.93 Å [cuboctahedron]", "Pt": "4 Hf at 2.76 Å, 4 Zn at 2.76 Å and 4 Ir at 2.93 Å [cuboctahedron]", "Zn": "4 Ir at 2.76 Å, 4 Pt at 2.76 Å and 4 Hf at 2.93 Å [cuboctahedron]"}, "lowest_mixture_of_other_formulas": [{"formula": "HfIr2Zn", "space_group": "Fm-3m", "share_of_atoms": 0.5, "formation_energy_eV_per_atom": -0.802, "structure_is_from": "the Materials Project"}, {"formula": "HfPt2Zn", "space_group": "Pmmn", "share_of_atoms": 0.5, "formation_energy_eV_per_atom": -0.991, "structure_is_from": "OQMD"}], "energy_above_that_mixture_meV_per_atom": -5}, "structure": {"cell": {"a": 4.139, "c": 7.317}, "sites": [["Hf", "2a", 0, 0, 0], ["Ir", "2c", 0, 0.5, 0.25], ["Pt", "2d", 0, 0.5, 0.75], ["Zn", "2b", 0, 0, 0.5]], "relaxed_in": "r²SCAN", "before_relaxation": {"source": "a calculated one from the Alexandria database", "space_group": "I-4m2", "cell": {"a": 4.16, "c": 7.393}, "sites": [["Hf", "2a", 0, 0, 0], ["Ir", "2c", 0, 0.5, 0.25], ["Pt", "2d", 0, 0.5, 0.75], ["Zn", "2b", 0, 0, 0.5]]}}, "notes_on_the_results": {"notes": ["No lower state came from starting with parallel spins."]}, "run_times": {"relaxation_and_ground_state": ["The learned potential PET-MAD, first guess at the structure, which DFT may not use (4 atoms): 13 s on 4 vCPUs (AMD EPYC).", "Our DFT code, r²SCAN single point, 4 runs (4 atoms): from 8 s (128 k-points, spin-polarised) to 16 s (600 k-points, spin-polarised, light settings) on 4 vCPUs (AMD EPYC), summing to 46 s.", "Our DFT code, r²SCAN relaxation (4 atoms, 600 k-points, 5 steps): 17 s on 4 vCPUs (AMD EPYC).", "Our DFT code, r²SCAN relaxation (4 atoms, 3,456 k-points, 6 steps): 17 s on 16 vCPUs (AMD EPYC).", "Our DFT code, r²SCAN single point with band energies (4 atoms, 800 k-points, bands at 301 k-points): 22 s on 4 vCPUs (AMD EPYC).", "Our DFT code, r²SCAN single point with density of states (4 atoms, 14×14×14 k-mesh): 35 s on 4 vCPUs (AMD EPYC).", "Our DFT code, r²SCAN+SOC single point with density of states (4 atoms, 14×14×14 k-mesh): 34 s on 16 vCPUs (AMD EPYC).", "Together these used 22 vCPU-minutes."]}}